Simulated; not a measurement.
{"formula": "CsBi(SO4)2", "space_group": "R-3", "property": "Bader charges", "method": {"name": "r²SCAN, with Bader's analysis of the density", "program": "our DFT code", "known_error": "In our tests on over 100 crystals, our DFT code's and VASP's mean charges of an element differed by 0.01 e in the median, and by about 0.3 e at most, in perchlorates, where our DFT code's match a calculation with all the electrons."}, "notes": ["A Bader charge is not an oxidation state: in a salt it's usually smaller, and in an alloy it also counts how the atoms share the space.", "Our own script averages the atoms' charges, and gives any maximum of the density on a bond between two like atoms of a non-metal or metalloid to those atoms.", "The values leave out spin–orbit coupling.", "The remaining notes are on the crystal's structure and ground state.", "With spin–orbit coupling a gap in r²SCAN is usually too narrow, so it needn't be nearer the real one than the gap without."], "caution": "The crystal's structure or ground state is in some doubt; see the notes after the results.", "values": {"mean_charges_e": {"Cs": 0.93, "Bi": 2.21, "S": 4.06, "O": -1.41}, "mean_basin_volumes_Å3": {"Cs": 36.3, "Bi": 17.8, "S": 3.6, "O": 17.0}}, "structure": {"cell": {"a": 5.167, "c": 26.391}, "sites": [["Cs", "3a", 0, 0, 0], ["Bi", "3b", 0, 0, 0.5], ["S", "6c", 0, 0, 0.2393], ["O", "6c", 0, 0, 0.2942], ["O", "18f", 0, 0.2713, 0.2196]], "relaxed_in": "r²SCAN", "starting_structure": "a calculated one from the Alexandria database"}, "ground_state": {"method": "r²SCAN", "program": "our DFT code", "energy_above_hull_meV_per_atom": 23, "magnetic_order": "none"}, "notes_on_the_results": {"notes": ["The basins leave out 3% of the cell, where the density is under 0.001 electrons per bohr³.", "The remaining notes are on the crystal's structure and ground state.", "The crystal lies 23 meV per atom above another structure of this formula, one built by analogy with a form of TlBiS₂O₈, in space group C2/c.", "Without spin–orbit coupling, a wide gap in r²SCAN of an oxide of Bi is typically within about 10% of the measured edge of absorption."]}, "run_times": {"this_property": ["Our DFT code, r²SCAN single point with Bader charges (12 atoms, 196 k-points): 17 s on 4 vCPUs (Intel Xeon)."]}}